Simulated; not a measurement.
{"fragment": "CH3C(C)CHC(C)CH3", "formula": "C7H7", "face": "Ru(0001)", "about": "Part of a network of reactions for the thermal atomic layer deposition of Ru on itself. The slab was cut from the crystal at rev-vdW-DF2's lattice (a = 2.711, c = 4.276 Å), and is 6.4 Å thick, with its lowest 50% of atoms held. In rev-vdW-DF2's tests of this slab with Cl, CO and an adatom, a finer k-mesh than the energies' moved an energy of adsorption by up to 0.01 eV (0.5%), a wider cell (where the site was the same) by 0.01 eV (0.6%), and more held layers by 0.07 eV (3.3%), where the percentages are of those energies' mean size.", "method": "Plane-wave PAW DFT. rev-vdW-DF2 made the structures and vibrations, from starts that learned potentials proposed, and r²SCAN+rVV10, optB88-vdW and RPBE are single points on those structures. optB88-vdW is close kin to rev-vdW-DF2, so their agreement shows little, and RPBE has no dispersion, so it binds large fragments too weakly. A star marks what is adsorbed. Each fragment is alone in its cell on a clean face, where a film that grows is crowded and rough. Energies are electronic, with no zero-point energy unless they say so. The slab is Ru64, with its lowest 32 atoms held, in a cell of 1.02 nm² by 22.5 Å, with a dipole correction. Its k-mesh is 2×2 shifted for structures and 3×3 shifted for energies, which are extrapolated from a Gaussian smearing of 0.2 eV. Each energy had a search for lower electronic states. rev-vdW-DF2's also tested for a magnet, and the other methods have spin only where it found one. Free molecules and solids were relaxed in rev-vdW-DF2 too, in cells and meshes of their own, and each method has one cutoff for them and the slab. Atoms count as bonded within 1.22 times the sum of their covalent radii plus 0.1 Å, and hollows of different stacking aren't told apart. Wavenumbers are with the slab held still, so by the reduced mass the stretch of a bond to one of its atoms is too low, by up to about half where that atom is much the lighter.", "search": "The learned potential PET-MAD relaxed 64 starts, which were made by docking it at random sites. It then tried 32 changes to the lowest. Another learned potential relaxed 96 more starts. DFT relaxed 4 of the proposed structures.", "known_errors": ["Against 9 binding energies of H, O and small molecules on Ru, Rh and Ir, derived from measurements, the mean absolute error was 0.33 eV (29% of the mean size) in rev-vdW-DF2, 0.49 (43%) in r²SCAN+rVV10, 0.33 (29%) in optB88-vdW and 0.29 (25%) in RPBE. In rev-vdW-DF2, all of them were too strong. RPBE's error is mostly that of NH₃ and two alkanes, which it binds too weakly or not at all. In rev-vdW-DF2, 7 differences between them of over 0.2 eV (0.61 on average) were 25% off, and 100% had the right sign. So rev-vdW-DF2 missed our pass mark (0.2 eV and 25%, with differences under 50% off and 85% right in sign). Trends between faces are barely tested. No measured case had a halogen, a precursor or a large ligand, or was on Mo or a compound.", "A random 75 early fragments were searched again, about three times as hard and from another seed. In rev-vdW-DF2 that found a state over 0.1 eV lower (3% of a mean formation energy) in 6 of them, by at most 0.8 eV. The larger ones among them had had about 50 to 65 starts on PET-MAD, where later ones have 112."], "first_starts_that_became_something_else_on_PET-MAD": {"cyclo[C(CH3)CCC(CH3)CH]*": 2, "cyclo[C(CH3)CCH(C(C)(CH3))]*": 1}, "formation_energy_eV": {"reaction": "7 CH4(g) → CH3C(C)CHC(C)CH3* + 10.5 H2(g)", "rev-vdW-DF2": 4.64, "r²SCAN+rVV10": 5.23, "optB88-vdW": 4.79, "RPBE": 7.14, "range": "2.50 eV, 46% of their mean size (0.59 eV without RPBE)", "signs": "agree"}, "in_rev-vdW-DF2": {"bonded": "C to 3 Ru (×2); C to 1 Ru (×2)", "bonds_to_the_slab_Å": {"C1–Ru(s)": [1.99, 2.0, 2.11], "C2–Ru(s)": [2.24], "C9–Ru(s)": [2.24], "C10–Ru(s)": [1.99, 2.0, 2.11]}, "own_bonds_Å": {"C1–C2": 1.43, "C2–C3": 1.51, "C2–C7": 1.44, "C7–C9": 1.44, "C9–C10": 1.43, "C9–C11": 1.51}, "bader_charge_e": -0.96, "bader_charges_e": {"C1": -0.48, "C2": -0.06, "C3": 0.03, "C7": -0.06, "C9": -0.06, "C10": -0.48, "C11": 0.03}, "work_function_eV": {"clean": 5.3, "with_it": 4.46}, "d_band_centre_of_the_bonded_atoms_when_clean_eV": -1.46, "largest_move_of_a_slab_atom_Å": 0.12, "wavenumbers_cm-1": "113 119 135 170 194 199 238 275 308 380 444 453 481 531 568 585 657 862 903 910 984 992 1007 1009 1172 1201 1295 1325 1347 1351 1407 1410 1413 1427 1431 2911 2912 2968 2969 2996 2997 3019", "poses_and_their_eV_above_it_on_the_structures_mesh": [["C to 3 Ru (×2); C to 1 Ru (×2)", 0.0], ["C to 3 Ru (×2); C to 1 Ru (×2)", 0.48]], "structure_Å": "C1 0.00 0.00 1.31; C2 -1.00 -0.46 2.22; C3 -0.81 -1.65 3.12; H4 -0.44 -1.33 4.11; H5 -0.06 -2.34 2.69; H6 -1.75 -2.20 3.27; C7 -2.16 0.37 2.45; H8 -2.95 -0.09 3.05; C9 -2.29 1.78 2.22; C10 -1.39 2.42 1.31; C11 -3.23 2.56 3.12; H12 -4.18 2.02 3.26; H13 -3.46 3.55 2.69; H14 -2.77 2.72 4.11; Ru(s) -1.49 -0.82 0.06; Ru(s) 1.35 -0.81 0.08; Ru(s) -0.02 1.60 0.11; Ru(s) -2.85 1.54 0.07; Ru(s) -1.42 3.99 0.09"}, "run_times": ["a search for a fragment's poses with the learned potential PET-MAD (78 atoms): 294 s on 16 vCPUs (AMD EPYC).", "relaxations with a learned potential, and not DFT (78 atoms): 23 s on one shared H100.", "rev-vdW-DF2 relaxation of a slab, 5 runs (64 to 78 atoms): 29 to 88 s each on 16 vCPUs (AMD EPYC).", "rev-vdW-DF2 single point on a slab, with a search for lower electronic states, 3 runs (64 to 78 atoms): 16 to 310 s each on 16 vCPUs (AMD EPYC).", "r²SCAN+rVV10 single point on a slab, with a search for lower electronic states, 2 runs (64 to 78 atoms): 130 to 201 s each on 16 vCPUs (AMD EPYC).", "optB88-vdW single point on a slab, with a search for lower electronic states, 2 runs (64 to 78 atoms): 32 to 43 s each on 16 vCPUs (AMD EPYC).", "RPBE single point on a slab, with a search for lower electronic states, 2 runs (64 to 78 atoms): 24 to 30 s each on 16 vCPUs (AMD EPYC).", "rev-vdW-DF2 force constants of an adsorbate by finite differences in the DFT code, 3 runs (78 atoms): 295 to 424 s each on 16 vCPUs (AMD EPYC)."]}